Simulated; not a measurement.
{"formula": "SrAg2P4O12", "space_group": "P4/nbm", "property": "core-level shift in X-ray photoemission", "of": {"line": "Sr 3d", "reference": "strontium, in space group 225"}, "method": {"name": "r²SCAN without spin–orbit coupling, with a core electron taken out of one atom in a supercell of 76 atoms, and the valence electrons relaxed (ΔSCF). Our own script subtracts the reference crystal's result", "program": "VASP 6.6.1, with our DFT code and pydefect 0.10.1 for a charged supercell's images", "known_error": "In our tests on 16 lines of oxides with a gap, 11 shifts were 0.4 to 1.5 eV above the measured ones, by 1.1 on average, and the others, which were Ti's and those of the narrow-gap Bi₂O₂Se, were up to 0.8 below them."}, "notes": ["The hole leaves the supercell charged. The screening part includes a correction of +0.73 eV for its periodic images, with the electrons' permittivity of 2.8 that our DFT code gives in r²SCAN.", "Counted from the valence band's top, as the known error's measurements of such crystals are too, a shift tells as much of that top as of the atom's charge. Counted from the Fermi level, as most spectra are, the line would lie higher by up to that top's real distance from the conduction band. The top is r²SCAN's, whose error differs between kinds of state, so a small shift between two crystals with unlike tops may be the functional's.", "A positive shift is a higher binding energy than the reference's. The initial-state part is from the level's depth in the ground state, and the screening part is positive where the hole is screened less well than in the reference. Satellites, vibrations and surfaces are left out.", "The level's depth is from the crystal's own cell, and the screening part from two runs of the supercell with the same settings, with the hole and without. There the hole's atom is a species of its own, and the others may have softer PAW files.", "The reference was calculated at its measured structure.", "The remaining notes are on the crystal's structure and ground state.", "r²SCAN puts Cu's and Ag's filled d levels too high, so such a compound's gap is typically 0.8 to 1.5 eV too narrow, and can close."], "values": {"binding_energy_from_the_valence_band_top_eV": 132.48, "binding_energy_shift_eV": -1.72, "initial_state_part_eV": -4.06, "screening_part_eV": 2.33, "counted_from": "the valence band's top", "reference_counted_from": "the Fermi level"}, "structure": {"origin_choice": 2, "cell": {"a": 9.918, "c": 5.122}, "sites": [["Ag", "4e", 0, 0, 0], ["Sr", "2a", 0.25, 0.25, 0], ["P", "8l", 0.5374, 0.25, 0.5], ["O", "8m", 0.1397, 0.8603, 0.3799], ["O", "16n", 0.0378, 0.1929, 0.2744]], "relaxed_in": "r²SCAN", "starting_structure": "a guess, made by putting other elements into another crystal's structure, and relaxing or resizing it with learned potentials"}, "ground_state": {"method": "r²SCAN", "program": "our DFT code", "energy_above_hull_meV_per_atom": 0, "magnetic_order": "none"}, "run_times": {"this_property": ["Our DFT code, r²SCAN DFPT permittivity and Born charges with their ground state (38 atoms, 24 k-points, further k-points of its own for the field's response): 27 s on 16 vCPUs (AMD EPYC).", "pydefect, image-charge correction: 1 s on 4 vCPUs (Intel Xeon).", "Its runs, timed or not, include those on its reference."]}}